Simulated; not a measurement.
{"formula": "Zn2MnWN4", "space_group": "I-42m", "property": "magnetic ground state among collinear orders", "method": {"name": "r²SCAN", "program": "dft", "known_error": "On insulators without a U in our tests, it told rightly whether a magnet has a net moment or is an antiferromagnet in 124 of 135, missed measured ordered moments by 0.4 μB on average, and gave an order to 9 of 22 that really have none. Its competing phases and elements may have used one too. Put on one zero, their energies agreed within 0.13 meV per atom in nine of ten, but about one magnetic run in fifty ended in another state."}, "notes": ["The moments are spins alone, and a site's is that within a sphere whose radius is about 0.4 of its atom's shortest bond.", "The values with spin–orbit coupling rest on a further run, with no atom moved and the spins started along c. All the others leave it out."], "caution": "Some of these results are doubtful; see the notes after them.", "values": {"magnetic_order": "antiferromagnetic", "kind_of_order_is_decided_in_this_method": true, "net_moment_μB_per_formula_unit": 0.0, "site_moments_μB": {"Mn": [3.84, -3.84]}, "with_spin_orbit": {"sizes_of_spin_moments_μB": {"Mn": 3.84}}, "without_it_on_the_same_k_points": {"sizes_of_spin_moments_μB": {"Mn": 3.84}}, "list_of_orders": [{"order": "the ground state's order (spins opposed in all of the Mn–Mn pairs at 4.68 Å and half at 5.61 Å)", "energy_meV_per_magnetic_atom": -48}, {"order": "spins opposed in half of the Mn–Mn pairs at 4.68 Å and half at 5.61 Å", "energy_meV_per_magnetic_atom": -45}, {"order": "spins opposed in none of the Mn–Mn pairs at 4.68 Å and all at 5.61 Å", "energy_meV_per_magnetic_atom": -10.0}, {"order": "parallel spins", "energy_meV_per_magnetic_atom": 0}]}, "structure": {"cell": {"a": 4.674, "c": 9.058}, "sites": [["Zn", "4d", 0, 0.5, 0.25], ["Mn", "2a", 0, 0, 0], ["W", "2b", 0, 0, 0.5], ["N", "8i", 0.2313, 0.2313, 0.3803]], "relaxed_in": "r²SCAN", "starting_structure": "a calculated one from the Alexandria database"}, "ground_state": {"method": "r²SCAN", "program": "dft", "energy_above_hull_meV_per_atom": 13}, "notes_on_the_results": {"notes": ["By their coarse meshes of k-points, the list's energies can be several meV off.", "Spins are opposed in all of the Mn–Mn pairs at 4.67 Å and in half at 5.61 Å. The spins form alternating (110) layers, 3.3 Å apart.", "This is the lowest state found from four collinear starts. The list's distances and energies, per Mn, are from rougher runs with fewer k-points, on the structure relaxed from parallel spins. With the two compared states relaxed and with the full k-points, this state lies 50 meV per Mn below parallel spins.", "Without a U, the gap in r²SCAN of a compound with moments on an open d shell can be several times too narrow."]}}